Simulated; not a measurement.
{"formula": "Ca(OH)Br", "space_group": "P6_3mc", "property": "effective masses", "method": {"name": "r²SCAN without spin–orbit coupling or phonons, as the bare bands' conductivity masses, averaged over each edge's carriers at 300 K", "program": "The DFT code and BoltzTraP2 26.3.1", "known_error": "In our tests against HSE06 with spin–orbit coupling, r²SCAN's mean masses were 8% off for the electrons of 12 semiconductors and 13% off for the holes of nine, which were mostly too light."}, "notes": ["A carrier's mass is the harmonic mean over directions.", "The distance to the next band is the least at one k-point, among the states within 0.1 eV of the edge.", "The remaining notes are on the crystal's structure and ground state.", "The gap in r²SCAN is typically 20 to 30% too narrow, by our tests."], "values": {"electron_mass_mₑ": 0.38, "electron_masses_by_direction_mₑ": {"in the ab plane": 0.39, "along c": 0.35}, "electron_density_of_states_mass_mₑ": 0.37, "effective_density_of_conduction_states_at_300_K_per_cm3": 5.7e+18, "conduction_bottom_at": "Γ", "distance_to_the_next_conduction_band_eV": 0.8, "hole_mass_mₑ": 2.1, "hole_masses_by_direction_mₑ": {"in the ab plane": 1.6, "along c": 6.3}, "hole_density_of_states_mass_mₑ": 4.0, "effective_density_of_valence_states_at_300_K_per_cm3": 2e+20, "valence_top_at": "Γ", "distance_to_the_next_valence_band_eV": 0.0}, "structure": {"cell": {"a": 3.928, "c": 10.375}, "sites": [["Ca", "2b", "1/3", "2/3", 0], ["O", "2a", 0, 0, 0.0596], ["H", "2a", 0, 0, 0.1529], ["Br", "2b", "1/3", "2/3", 0.3094]], "relaxed_in": "r²SCAN", "starting_structure": "a calculated one from the Open Quantum Materials Database"}, "ground_state": {"method": "r²SCAN", "program": "dft", "energy_above_hull_meV_per_atom": 0, "magnetic_order": "none"}, "notes_on_the_results": {"notes": ["Two bands meet at the valence top, to within 5 meV."]}, "run_times": {"this_property": ["r²SCAN single point with band energies, 3 runs (8 atoms, 108 k-points): from 6 s (bands at 48 k-points) to 14 s (bands at 85 k-points) on 4 vCPUs (AMD EPYC), summing to 27 s.", "r²SCAN single point with band energies, 2 runs (8 atoms, 108 k-points, bands at 320 k-points): 8 s each on 16 vCPUs (AMD EPYC).", "BoltzTraP2, band interpolation and Boltzmann transport (8 atoms, 5 bands, 187 irreducible k-points): 5 s on 4 vCPUs (AMD EPYC).", "Together these used 6.4 vCPU-minutes."]}}